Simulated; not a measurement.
{"molecule": "TaOCl3", "what": "The cross section and rate for the ionisation of trichlorooxotantalum by electrons, with its polarisability, in the gas", "formula": "Cl3OTa", "about": "Each species is calculated as one molecule in vacuum, in its lowest form found. Molecules are chosen to fill series, and some have never been made.", "series": ["The ions of MOCl3, in the gas", "The ions of TaCl3X (X doubly bound), in the gas", "The ions of Ta(O)X3, in the gas", "The ions of TaOClₙ, in the gas"], "method": {"structure": "The lowest form found of the neutral, a singlet, from starts that the learned potential OrbMol-v2 proposed. It was relaxed in ωB97X-D3(BJ), in PySCF.", "cross_section": "The binary-encounter-Bethe (BEB) model of Kim and Rudd (Phys. Rev. A 50, 3954), a formula with no fitted constant, on the binding and kinetic energies of Hartree–Fock orbitals from PySCF 2.15.1. Those are in def2-TZVP. The level with the largest share (84%) of the orbital that ωB97X-D3(BJ)'s ion lacks is moved to ωB97M-V's vertical ionisation energy, as is any that lies above that, and the others keep Hartree–Fock's energies, which are often too deep. The rates depend strongly on those levels, so they're rougher than the peak. It's the total over all the ions that a collision gives, but leaves out excitation followed by autoionisation. Orbitals of like energies are listed together. Atoms beyond Ne have that basis uncontracted, and SBKJC core potentials, after Huo and Kim (Chem. Phys. Lett. 319, 576). Ionisation from those cores is left out.", "on_G₀W₀'s_levels": "The same sum, on ωB97X-D3(BJ)'s orbitals in that basis, with their binding energies from PySCF's G₀W₀ (density-fitted, by analytic continuation), and with no level moved. Each estimates a band of the photoelectron spectrum, without spin–orbit coupling, though beyond about 20 eV a real band often breaks up into satellites. Levels that DFT puts deeper than 40 eV only keep DFT's energies, and are marked so. A level's make-up is Löwdin's, in the free atoms' orbitals.", "dipole_and_polarisability": "ωB97M-V without its VV10 term, in PySCF, with all electrons in x2c-TZVPPall and diffuse functions. The polarisability is the electronic part alone, from the dipole in small static fields."}, "checks_against_measurements": ["On 1 measured peak cross section of a transition metal's compound, BEB on Hartree–Fock's levels is off by 0.30 Å² (2.0%), but that is too few to judge. BEB on G₀W₀'s levels is off by 9.7%.", "The rates, and the cross sections away from the peak, aren't checked.", "On 23 measured first photoelectron bands of transition metals' compounds (mostly closed shells), G₀W₀ is off by a mean of 0.25 eV (2.6%) and at most 0.7 eV, which passes the limit of 5% that was set beforehand. Their deeper levels aren't checked.", "On 16 measured polarisabilities (of hydrides, halides, three metallocenes and OsO4), ωB97M-V is off by a mean of 0.31 Å³ (3.6%), which passes the limit of 6% that was set beforehand, as do its trends. It had no case like this one, so this counts as unchecked."], "vertical_ionisation_energy_eV": {"ωB97M-V": 11.97, "PBE0-D3(BJ)": 11.6, "r²SCAN-D4": 11.33, "B2GP-PLYP-D3(BJ)": 12.26, "CCSD(T)": 12.09}, "Hartree–Fock_orbitals_[binding_eV,kinetic_eV,electrons]": [[13.2, 34.3, 4, "moved to the ionisation energy"], [13.3, 23.9, 2], [13.8, 30.8, 2], [14.1, 26.5, 4], [15.0, 29.5, 4], [15.7, 35.5, 4], [15.7, 49.6, 2], [15.9, 30.6, 2], [30.3, 16.1, 6], [33.9, 81.1, 2], [53.1, 46.3, 6], [91.7, 36.0, 2], [560.3, 794.6, 2]], "BEB_cross_section_Å²": {"12 eV": 0.00418, "15 eV": 0.818, "20 eV": 4.02, "30 eV": 8.45, "50 eV": 12.3, "70 eV": 13.2, "100 eV": 13.0, "200 eV": 10.5, "500 eV": 6.24, "1000 eV": 3.8}, "its_peak": {"eV": 78, "Å²": 13.3}, "BEB_rate_coefficient_for_Maxwellian_electrons_m³_per_s": {"kT = 2 eV": {"value": 1.3e-16, "with_the_methods'_highest_and_lowest_ionisation_energies": [1.2e-16, 1.6e-16]}, "kT = 3 eV": {"value": 1.5e-15, "with_the_methods'_highest_and_lowest_ionisation_energies": [1.5e-15, 1.7e-15]}, "kT = 5 eV": {"value": 1.3e-14, "with_the_methods'_highest_and_lowest_ionisation_energies": [1.3e-14, 1.4e-14]}, "kT = 10 eV": {"value": 8.1e-14, "with_the_methods'_highest_and_lowest_ionisation_energies": [8e-14, 8.5e-14]}}, "on_G₀W₀'s_levels": {"G₀W₀_levels_[binding_eV,kinetic_eV,electrons,make-up]": [[12.2, 36.9, 4, "68% Cl 3p, 30% O 2p"], [12.4, 24.2, 2, "100% Cl 3p"], [12.6, 38.8, 2, "67% Cl 3p, 30% O 2p"], [13.1, 27.5, 4, "84% Cl 3p"], [13.9, 28.9, 4, "62% Cl 3p, 24% Ta 5d"], [13.9, 48.1, 2, "46% O 2p, 31% Cl 3p"], [14.3, 35.0, 4, "48% Cl 3p, 26% Ta 5d"], [14.7, 25.4, 2, "78% Cl 3p"], [25.4, 16.4, 6, "90% Cl 3s"], [28.2, 82.0, 2, "79% O 2s"], [47.7, 46.1, 6, "96% Ta 5p", "DFT's"], [81.9, 36.4, 2, "97% Ta 5s", "DFT's"], [523.8, 793.9, 2, "100% O 1s", "DFT's"]], "BEB_cross_section_Å²": {"15 eV": 1.4, "20 eV": 5.14, "30 eV": 10.1, "50 eV": 14.1, "70 eV": 15.1, "100 eV": 14.7, "200 eV": 11.7, "500 eV": 6.9, "1000 eV": 4.18}, "its_peak": {"eV": 76, "Å²": 15.1}, "BEB_rate_coefficient_for_Maxwellian_electrons_m³_per_s": {"kT = 2 eV": 1.8e-16, "kT = 3 eV": 2.1e-15, "kT = 5 eV": 1.7e-14, "kT = 10 eV": 9.8e-14}, "agreement": "Its first level, at 12.20 eV, is 2% above ωB97M-V's vertical ionisation energy without its spin–orbit shift. Its peak is 14% above that on Hartree–Fock's levels, and its rate at kT = 3 eV is 35% above theirs."}, "in_ωB97M-V": {"dipole_moment_D": 1.61, "mean_polarisability_Å³": 12.2}, "atoms_in_ωB97X-D3(BJ)_Å": "Ta 0.000 0.000 0.000; O 1.234 -0.936 -0.693; Cl 0.759 2.143 0.172; Cl -0.468 -0.868 2.055; Cl -1.818 -0.119 -1.369", "run_times": ["ωB97X-D3(BJ) relaxations of a neutral species, with its vibrations, and its single points in four functionals and with spin–orbit coupling, and its ions at that structure, its Hartree–Fock orbitals and its dipole in small fields, in PySCF (5 atoms): 483 s on 8 vCPUs (AMD EPYC).", "ωB97X-D3(BJ) single points of a neutral and its cation, with the neutral's Hartree–Fock orbitals and G0W0 levels, in PySCF (5 atoms): 84 s on 4 vCPUs (AMD EPYC)."]}